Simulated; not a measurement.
{"formula": "Zn2MoO4(TeO3)", "space_group": "P2_1", "property": "Seebeck coefficient against doping and temperature", "of": {"carriers": "electrons"}, "method": {"name": "Boltzmann equation at a constant relaxation time, on r²SCAN's bands with spin–orbit coupling", "program": "The DFT code and BoltzTraP2 26.3.1", "known_error": "In our only tests with gaps over 1 eV in r²SCAN, on three oxides and TiCoSb, whose gaps reach 2.2 eV, it fell short of all 14 measured coefficients, typically by a third. Our checks add no k-points between the lines that a note describes, so a value can occasionally be off by several times what they show, above all where many bands cross near an edge, as in a supercell."}, "notes": ["Each mass is that of one parabolic band with as many electrons and the same conductivity or Seebeck coefficient.", "The values without an axis are for grains of all orientations side by side. In so low a symmetry the axes are the conductivity's principal ones, which are found anew at each doping and temperature.", "While one sign of carrier conducts, the coefficient depends on how the relaxation time changes with energy, and not on its length. The second set of values has scattering in proportion to the density of states, which in doped crystals missed measurements by more, nearly always falling short, and sometimes had the wrong sign.", "Doping only moves the Fermi level in the static crystal's bands, which is crude at 10²¹ per cm³. Phonon drag and polarons are left out, and whether the crystal can be so doped or so heated isn't calculated.", "The remaining notes are on the crystal's structure and ground state.", "In a wide-gap oxide of Ti, V, Nb, Ta, Mo or W, the gap in r²SCAN is typically 0 to 15% below the measured edge of absorption, by our tests."], "caution": "Some of these results are doubtful; see the notes after them.", "values": {"net_doping_per_cm3": [1e+18, 1e+19, 1e+20, 1e+21], "seebeck_coefficient_microvolt_per_K": {"300 K": [-620, -423, -237, -107], "600 K": [-742, -544, -348, -168], "900 K": [-790, -592, -394, -201]}, "seebeck_coefficient_with_scattering_by_density_of_states_microvolt_per_K": {"300 K": [-534, -336, -145, -18], "600 K": [-649, -451, -256, -86], "900 K": [-716, -517, -320, -135]}, "seebeck_coefficient_by_axis_microvolt_per_K": {"best conducting": {"300 K": [-650, -453, -267, -121], "600 K": [-756, -558, -361, -172], "900 K": [-793, -595, -397, -200]}, "second": {"300 K": [-568, null, -235, -110], "600 K": [-744, -546, -351, -171], "900 K": [-795, -597, -399, -207]}, "third": {"300 K": [-617, null, -178, -31], "600 K": [-693, -495, -301, -143], "900 K": [-769, -571, -375, -194]}}, "conductivity_over_relaxation_time_1e18_per_ohm_m_s": {"300 K": [0.0082, 0.081, 0.75, 4.8], "600 K": [0.0047, 0.047, 0.46, 3.8], "900 K": [0.0034, 0.033, 0.33, 2.9]}, "conductivity_over_relaxation_time_by_axis_1e18_per_ohm_m_s": {"best conducting": {"300 K": [0.012, 0.12, 1.1, 9.1], "600 K": [0.0081, 0.08, 0.79, 7.0], "900 K": [0.0059, 0.059, 0.59, 5.3]}, "second": {"300 K": [0.0066, 0.065, 0.59, 3.7], "600 K": [0.0037, 0.037, 0.36, 3.0], "900 K": [0.0027, 0.027, 0.26, 2.4]}, "third": {"300 K": [0.0065, 0.064, 0.55, 1.7], "600 K": [0.0024, 0.024, 0.22, 1.4], "900 K": [0.0014, 0.014, 0.14, 1.1]}}, "fermi_level_above_the_conduction_band_bottom_eV": {"300 K": [-0.12, -0.06, 0.0, 0.09], "600 K": [-0.33, -0.21, -0.08, 0.05], "900 K": [-0.55, -0.37, -0.19, 0.0]}, "conductivity_mass_in_electron_masses": {"300 K": [3.4, 3.5, 3.8, 5.8], "600 K": [6.0, 6.0, 6.1, 7.4], "900 K": [8.4, 8.4, 8.5, 9.6]}, "seebeck_mass_in_electron_masses": {"300 K": [2.7, 2.7, 2.8, 3.9], "600 K": [3.4, 3.4, 3.5, 3.6], "900 K": [3.3, 3.3, 3.3, 3.2]}, "highest_power_factor_over_relaxation_time_1e10_W_per_m_K2_s": {"300 K": 5.7, "600 K": 11, "900 K": 12}, "doping_at_that_power_factor_per_cm3": {"300 K": 7e+20, "600 K": 9e+20, "900 K": 1e+21}, "seebeck_coefficient_at_that_power_factor_microvolt_per_K": {"300 K": -123, "600 K": -174, "900 K": -201}, "gap_of_these_bands_eV": 3.81}, "structure": {"cell": {"a": 5.163, "b": 8.43, "c": 7.267, "beta": 99.53}, "sites": [["Zn", "2a", 0.0233, 0, 0.2616], ["Zn", "2a", 0.4476, 0.176, 0.9859], ["Mo", "2a", 0.4227, 0.67, 0.4832], ["Te", "2a", 0.0141, 0.8886, 0.8574], ["O", "2a", 0.1882, 0.346, 0.954], ["O", "2a", 0.2057, 0.6972, 0.8689], ["O", "2a", 0.2212, 0.5204, 0.5522], ["O", "2a", 0.2454, 0.8484, 0.4473], ["O", "2a", 0.2522, 0.9891, 0.0487], ["O", "2a", 0.2872, 0.1935, 0.3453], ["O", "2a", 0.4966, 0.1096, 0.7337]], "relaxed_in": "r²SCAN", "starting_structure": "a measured one from the Crystallography Open Database"}, "ground_state": {"method": "r²SCAN", "program": "dft", "energy_above_hull_meV_per_atom": 0, "magnetic_order": "none"}, "notes_on_the_results": {"notes": ["The bands have a gap of 3.81 eV, against a gap of 3.82 eV without spin–orbit coupling.", "Within 0.3 eV of their bottom, the conduction bands have minima at Γ (one valley), at the zone-boundary point k = (0, 0.5, 0.5) (one valley, 0.11 eV higher), at a point near k = (0.14, 0, 0.28) (2 valleys, in one spin–orbit branch, 0.18 eV higher), at the zone-boundary point k = (0.5, 0.5, −0.5) (one valley, in one spin–orbit branch, 0.26 eV higher) and further off at other points. Here k is in the reciprocal axes of the conventional cell. Valleys with a barrier of under 15 meV between them count as one. Where the coupling parts the spins, a valley that is named for a point may lie beside it. Where two bands cross, the interpolation can make the crossing look like a valley.", "The sums count the calculated bands' states within 1.2 eV of the band edges, with BoltzTraP2's limit on the Fermi function's argument (fd._FD_XMAX) set to 60. For the second set, our script finds the mean squared velocity at each energy in bins of 0.005 meV, on up to eight randomly shifted k-meshes.", "BoltzTraP2 interpolated the bands from 266 k-points that symmetry leaves distinct, and misses further points near the edges by about 1 meV. The crystal's lattice planes lie up to 8.4 Å apart, so each k-point near a band edge was put on a line of 12 across the zone, at right angles to those planes. As a check, the sums were repeated with lines of half as many, and with a Fourier series that is smoother from one line to the next, each time with other random shifts. That changes the given tables of Seebeck coefficients and conductivities by 3% or less, with a coefficient's size taken as at least 86 μV/K and at most 500. Any that it changes by over 5%, or doesn't give, is null, as is an axis's coefficient wherever its conductivity is. So is any mass or power factor that rests on one, or itself changes by over 10%, or whose best doping isn't settled.", "The highest power factor is sought among the dopings of 10¹⁷ to 10²¹ per cm³ that give the coefficient the carriers' own sign, and leave the Fermi level within 0.5 eV of the gap. At 900 K it is still rising at one of those limits."]}, "run_times": {"this_property": ["r²SCAN+SOC single point with band energies, 2 runs (22 atoms, 36 k-points): 49 s (bands at 42 k-points) and 49 s (bands at 53 k-points) on 16 vCPUs (AMD EPYC).", "r²SCAN+SOC single point with band energies (22 atoms, 36 k-points, bands at 201 k-points): 4.1 min on 16 vCPUs (Intel Xeon).", "BoltzTraP2, band interpolation and Boltzmann transport, 3 runs (22 atoms, 40 bands): from 35 s to 36 s (both of those: 266 irreducible k-points) on 4 vCPUs (Intel Xeon), summing to 1.8 min.", "BoltzTraP2, band interpolation and search for valleys (22 atoms, 40 bands, 71 irreducible k-points): 3 s on 4 vCPUs (AMD EPYC).", "Together these used 99 vCPU-minutes."]}}